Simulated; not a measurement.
{"formula": "Mg4Pt2Ag3", "space_group": "C2/m", "property": "relaxed structure and formation energy", "method": {"name": "r²SCAN", "program": "our DFT code", "known_error": "On alloys and other crystals with few anions or none in our tests, it missed measured formation enthalpies by 0.05 eV per atom and volumes by 1.5% on average. Its competing phases and elements may have used any of our builds. Put on one zero, their energies agreed within 0.13 meV per atom in nine of ten, but about one magnetic run in fifty ended in another state."}, "notes": ["A learned potential took the relaxation's first steps, and DFT finished it. No distortion of lower symmetry was looked for, except any that an order of spins or orbitals brings, so the crystal may be unstable against one.", "The values with spin–orbit coupling rest on a further run, with no atom moved. All the others leave it out. In our tests on six compounds, our DFT code and VASP differed by 0.01 eV per atom on average in the coupling's effect on the formation energy.", "The hull is built from a list of measured and predicted phases of these elements, in the same method. Most of those were relaxed by a learned potential and then loosely by DFT, which in a few left the potential's cell as it was.", "In our tests the cohesive energies of 22 transition metals missed by 0.4 eV per atom on average, and a compound carries its elements' errors in proportion.", "The states at the Fermi level are averaged over about 0.1 eV.", "A label such as Mg1 counts that element's sites, in the structure's order.", "The formation energy is relative to hcp Mg, fcc Pt and fcc Ag.", "Our list of phases has no other structure of this formula, so none was compared."], "values": {"formation_energy_eV_per_atom": -0.47, "energy_above_hull_meV_per_atom": 48, "cohesive_energy_eV_per_atom": 3.45, "band_gap_eV": 0.0, "states_at_fermi_level_per_eV_per_atom": 0.31, "unenhanced_sommerfeld_coefficient_mJ_per_K2_per_mol_of_atoms": 0.74, "density_g_per_cm3": 8.92, "volume_Å3_per_atom": 16.78, "magnetic_order": "none", "formation_energy_with_spin_orbit_eV_per_atom": -0.45, "band_gap_with_spin_orbit_eV": 0.0, "states_at_fermi_level_with_spin_orbit_per_eV_per_atom": 0.32, "dimensions_of_bonding": 3, "is_polar": false, "nearest_neighbours_Å": {"Mg–Ag": 2.75, "Mg–Pt": 2.75, "Ag–Ag": 2.77}, "neighbours": {"Mg1": "6 Ag (4 at 2.75 to 2.82 and 2 at 3.25 Å), 3 Pt (2 at 2.75 and 1 at 2.76 Å) and 4 Mg (1 at 3.08, 2 at 3.14 and 1 at 3.22 Å)", "Mg2": "4 Pt (2 at 2.75, 1 at 2.77 and 1 at 2.79 Å), 4 Ag (3 at 2.77 and 1 at 2.87 Å) and 6 Mg at 3.14 to 3.28 Å", "Pt": "7 Mg at 2.75 to 2.79 Å and 7 Ag at 2.93 to 3.34 Å", "Ag1": "8 Mg (2 at 2.75 and 6 at 2.77 Å) and 6 Pt (4 at 3.16 and 2 at 3.25 Å)", "Ag2": "3 Ag (1 at 2.77 and 2 at 2.78 Å), 6 Mg (4 at 2.79 to 2.87 and 2 at 3.25 Å) and 3 Pt (1 at 2.93 and 2 at 3.22 Å)"}, "lowest_mixture_of_other_formulas": [{"formula": "Mg2PtAg", "space_group": "Fm-3m", "share_of_atoms": 0.756, "formation_energy_eV_per_atom": -0.583, "structure_is_from": "the Materials Project"}, {"formula": "Mg3Ag13", "space_group": "P4mm", "share_of_atoms": 0.178, "formation_energy_eV_per_atom": -0.098, "structure_is_by_analogy": true}, {"formula": "MgPt", "space_group": "P4/mmm", "share_of_atoms": 0.067, "formation_energy_eV_per_atom": -0.912, "structure_is_by_analogy": true}], "energy_above_that_mixture_meV_per_atom": 48}, "structure": {"cell": {"a": 7.897, "b": 4.461, "c": 8.578, "beta": 91.63}, "sites": [["Mg", "4i", 0.0023, 0, 0.3204], ["Mg", "4i", 0.3338, 0, 0.1099], ["Pt", "4i", 0.3317, 0, 0.7851], ["Ag", "2a", 0, 0, 0], ["Ag", "4i", 0.3337, 0, 0.444]], "relaxed_in": "r²SCAN", "before_relaxation": {"source": "a calculated one from the Alexandria database", "space_group": "C2/m", "cell": {"a": 8.09, "b": 4.424, "c": 8.688, "beta": 94.3}, "sites": [["Mg", "4i", 0.0053, 0, 0.3202], ["Mg", "4i", 0.334, 0, 0.1096], ["Pt", "4i", 0.33, 0, 0.7854], ["Ag", "2a", 0, 0, 0], ["Ag", "4i", 0.3343, 0, 0.4417]]}}, "notes_on_the_results": {"notes": ["Without a learned potential's first steps, DFT ends in a similar structure, which isn't clearly lower.", "No lower state came from starting with parallel spins."]}, "run_times": {"relaxation_and_ground_state": ["The learned potential PET-MAD, first guess at the structure, which DFT may not use (9 atoms): 14 s on 4 vCPUs (AMD EPYC).", "Our DFT code, r²SCAN single point, 7 runs (9 atoms): from 10 s (216 k-points, light settings) to 22 s (216 k-points, spin-polarised, light settings) on 4 vCPUs (AMD EPYC), summing to 1.7 min.", "Our DFT code, r²SCAN single point, 9 runs: from 8 s (9 atoms, 240 k-points, spin-polarised, light settings) to 26 s (18 atoms, 120 k-points, spin-polarised, light settings) on 16 vCPUs (AMD EPYC), summing to 2.1 min.", "Our DFT code, r²SCAN relaxation, 4 runs (9 atoms): from 12 s (288 k-points, 5 steps) to 31 s (605 k-points, 10 steps) on 16 vCPUs (AMD EPYC), summing to 71 s.", "Our DFT code, r²SCAN relaxation (9 atoms, 96 k-points, 4 steps): 15 s on 4 vCPUs (AMD EPYC).", "Our DFT code, r²SCAN single point with band energies (9 atoms, 324 k-points, bands at 396 k-points): 12 s on 16 vCPUs (AMD EPYC).", "Our DFT code, r²SCAN single point with density of states (9 atoms, 144 k-points, 1,152-point k-mesh for the density of states): 9 s on 16 vCPUs (AMD EPYC).", "Our DFT code, r²SCAN+SOC single point with density of states (9 atoms, 144 k-points, 1,152-point k-mesh for the density of states): 45 s on 16 vCPUs (AMD EPYC).", "Together these used 78 vCPU-minutes."]}}